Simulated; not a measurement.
{"formula": "KBePO4", "space_group": "Pna2_1", "property": "effective masses", "method": {"name": "r²SCAN without spin–orbit coupling or phonons, as the bare bands' conductivity masses, averaged over each edge's carriers at 300 K", "program": "The DFT code and BoltzTraP2 26.3.1", "known_error": "We have no test on bands as narrow as its holes', whose masses depend strongly on the functional, and whose real carriers often hop as small polarons, while in our tests the electrons' masses of 12 semiconductors were 8% off HSE06's."}, "notes": ["A carrier's mass is the harmonic mean over directions.", "The distance to the next band is the least at one k-point, among the states within 0.1 eV of the edge.", "The remaining notes are on the crystal's structure and ground state.", "The gap in r²SCAN is typically 20 to 30% too narrow, by our tests."], "values": {"electron_mass_mₑ": 0.56, "electron_masses_by_direction_mₑ": {"along b": 0.56, "along a": 0.56, "along c": 0.57}, "electron_density_of_states_mass_mₑ": 0.56, "effective_density_of_conduction_states_at_300_K_per_cm3": 1e+19, "conduction_bottom_at": "Γ", "distance_to_the_next_conduction_band_eV": 1.48, "hole_mass_mₑ": 3.7, "hole_masses_by_direction_mₑ": {"along a": 2.2, "along b": 3.6, "along c": 13}, "hole_density_of_states_mass_mₑ": 4.3, "effective_density_of_valence_states_at_300_K_per_cm3": 2.2e+20, "valence_top_at": "Γ", "distance_to_the_next_valence_band_eV": 0.06}, "structure": {"cell": {"a": 8.342, "b": 8.503, "c": 4.93}, "sites": [["K", "4a", 0.0019, 0.2133, 0], ["Be", "4a", 0.1836, 0.4113, 0.5112], ["P", "4a", 0.191, 0.5813, 0.0126], ["O", "4a", 0.009, 0.5914, 0.0126], ["O", "4a", 0.241, 0.2388, 0.6096], ["O", "4a", 0.2474, 0.043, 0.2255], ["O", "4a", 0.2486, 0.4513, 0.2085]], "relaxed_in": "r²SCAN", "starting_structure": "a measured one from the Crystallography Open Database"}, "ground_state": {"method": "r²SCAN", "program": "dft", "energy_above_hull_meV_per_atom": 0, "magnetic_order": "none"}, "run_times": {"this_property": ["r²SCAN single point with band energies, 5 runs (28 atoms, 24 k-points): from 13 s (bands at 39 k-points) to 50 s (bands at 320 k-points) on 16 vCPUs (AMD EPYC), summing to 2.8 min.", "BoltzTraP2, band interpolation and Boltzmann transport (28 atoms, 6 bands, 421 irreducible k-points): 3 s on 4 vCPUs (AMD EPYC).", "Together these used 44 vCPU-minutes."]}}